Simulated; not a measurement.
{"formula": "PdAgAu6", "space_group": "Amm2", "property": "orbital make-up of the electronic states", "method": {"name": "r²SCAN, with Löwdin's projections of the states", "program": "our DFT code", "known_error": "In our tests on 61 crystals, our DFT code and VASP agreed within 0.05 eV on a centre and 1 point on a share nine times in ten, but another choice of orbitals often changes a share by 10 to 60% of itself, and typically moves a centre by 0.1 eV, or by 0.3 for an early metal's d and 0.7 for a metal's p."}, "notes": ["Our DFT code projects the states on free atoms' orbitals, made orthogonal by Löwdin's method, and our own script averages over energy, so counts and shares are approximate.", "A shell's centre is the mean energy of the middle 80% of its filled states, over all its element's atoms, and its marks are the means around their 10% and 90% points. Its count includes its share of the bonds, so a formally empty shell has one too.", "Energies are from the Fermi level, and states are counted down to −12 eV. A shell may have gaps between its marks, so its centre is a mean and needn't be a level. Weight in a distant band can pull a mark far out, and the centre too.", "Densities of states are of both spins, and are converged to about 5%, except beside narrow peaks and in dips. Those at the Fermi level are averaged over about 0.1 eV, so beside a steep edge they take in its tail.", "These states are calculated without spin–orbit coupling, which would split Au 5d."], "caution": "Some of these results are doubtful; see the notes after them.", "values": {"filled_shells": {"Pd 4d": {"electrons_per_atom": 9.5, "centre_eV": -2.14, "lower_mark_eV": -4.9, "upper_mark_eV": -1.0}, "Ag 4d": {"electrons_per_atom": 9.9, "centre_eV": -4.56, "lower_mark_eV": -6.3, "upper_mark_eV": -2.6}, "Au 5d": {"electrons_per_atom": 9.8, "centre_eV": -4.19, "lower_mark_eV": -6.1, "upper_mark_eV": -2.1}}, "states_at_the_fermi_level_per_eV_per_atom": 0.31, "mean_states_per_eV_per_atom_in_ranges_from_the_fermi_level": {"−1.5 to 0 eV": 0.59, "−0.3 to 0 eV": 0.31, "0 to 0.3 eV": 0.27, "0 to 1.5 eV": 0.27}, "shares_at_the_fermi_level_percent": {"Au 5d": 25, "Pd 4d": 13, "Ag 4d": 1, "the rest": 61}, "states_at_the_fermi_level_per_eV_per_atom_of_its_element": {"Pd 4d": 0.32, "Ag 4d": 0.033, "Au 5d": 0.1}}, "structure": {"cell": {"a": 4.8, "b": 5.734, "c": 9.975}, "sites": [["Pd", "2a", 0, 0, 0], ["Ag", "2b", 0.5, 0, 0.3349], ["Au", "2a", 0, 0, 0.5001], ["Au", "2b", 0.5, 0, 0.8367], ["Au", "4d", 0, 0.2499, 0.7501], ["Au", "4e", 0.5, 0.2476, 0.0841]], "relaxed_in": "r²SCAN", "starting_structure": "a calculated one from the Alexandria database"}, "ground_state": {"method": "r²SCAN", "program": "our DFT code", "energy_above_hull_meV_per_atom": 11, "magnetic_order": "none"}, "notes_on_the_results": {"notes": ["Within 1.5 eV of the Fermi level the density of states, per eV and atom and averaged over about 0.1 eV, is highest (1.42) at −1.45 eV. Within 1.5 eV of the Fermi level it is lowest (0.22) at the upper end of that range.", "The rest of the states lies in shells that aren't named, such as most elements' outer s, or in no orbital, as between the atoms. At the Fermi level it is so large that the named shells are a poor description. Most metals' empty p shells aren't projected on, so their neighbours' counts and shares take in part of that weight.", "The remaining notes are on the crystal's structure and ground state.", "The crystal's structure is within 0.1 Å of space group P-6m2.", "The crystal lies 11 meV per atom above another structure of this formula, one from Alexandria in space group P4/mmm."]}, "run_times": {"this_property": ["Our DFT code, r²SCAN single point with density of states (8 atoms, 392 k-points, 2,366-point k-mesh for the density of states): 41 s on 16 vCPUs (AMD EPYC)."]}}